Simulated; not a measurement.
{"formula": "HgCdO2", "space_group": "R-3m", "property": "Seebeck coefficient against doping and temperature", "of": {"carriers": "holes"}, "method": {"name": "Boltzmann equation at a constant relaxation time, on r²SCAN's bands with spin–orbit coupling", "program": "The DFT code and BoltzTraP2 26.3.1", "known_error": "In our tests on 18 doped crystals with gaps under 1 eV in r²SCAN, it missed 76 measured coefficients by 24 μV/K in the median, and nine in ten by under 100."}, "notes": ["BoltzTraP2 interpolated the bands from 269 k-points that symmetry leaves distinct, and misses further points near the edges by about 1 meV.", "Each mass is that of one parabolic band with as many holes and the same conductivity or Seebeck coefficient. Those are of the holes alone, and count the undoped crystal's own among them.", "The values without an axis are for grains of all orientations side by side.", "While one sign of carrier conducts, the coefficient depends on how the relaxation time changes with energy, and not on its length. The second set of values has scattering in proportion to the density of states, which in doped crystals missed measurements by more, nearly always falling short, and sometimes had the wrong sign.", "Doping only moves the Fermi level in the static crystal's bands, which is crude at 10²¹ per cm³. Phonon drag and polarons are left out, and whether the crystal can be so doped or so heated isn't calculated.", "The remaining notes are on the crystal's structure and ground state.", "The gap of an oxide of Zn, Cd, In or tetravalent Sn in r²SCAN is often half the real one."], "caution": "Some of these results are doubtful; see the notes after them.", "structure": {"cell": {"a": 3.49, "c": 18.682}, "sites": [["Hg", "3a", 0, 0, 0], ["Cd", "3b", 0, 0, 0.5], ["O", "6c", 0, 0, 0.1057]], "relaxed_in": "r²SCAN", "starting_structure": "a calculated one from the Materials Project"}, "values": {"net_doping_per_cm3": [1e+18, 1e+19, 1e+20, 1e+21], "seebeck_coefficient_microvolt_per_K": {"300 K": [732, 534, 338, 153], "600 K": [804, 607, 409, 213], "900 K": [277, 630, 444, 247]}, "seebeck_coefficient_with_scattering_by_density_of_states_microvolt_per_K": {"300 K": [656, 459, 273, 130], "600 K": [715, 579, 383, 198], "900 K": [-549, 194, 424, 237]}, "seebeck_coefficient_by_axis_microvolt_per_K": {"a": {"300 K": [734, 536, 339, 154], "600 K": [805, 608, 410, 213], "900 K": [294, 631, 445, 247]}, "c": {"300 K": [730, 532, 336, 152], "600 K": [804, 606, 408, 213], "900 K": [256, 629, 444, 247]}}, "conductivity_over_relaxation_time_1e18_per_ohm_m_s": {"300 K": [0.022, 0.22, 2.2, 22], "600 K": [0.021, 0.21, 2.1, 21], "900 K": [0.04, 0.21, 2.1, 21]}, "conductivity_over_relaxation_time_by_axis_1e18_per_ohm_m_s": {"a": {"300 K": [0.018, 0.18, 1.8, 18], "600 K": [0.018, 0.18, 1.8, 18], "900 K": [0.032, 0.17, 1.7, 17]}, "c": {"300 K": [0.029, 0.29, 2.9, 29], "600 K": [0.029, 0.29, 2.9, 28], "900 K": [0.055, 0.28, 2.8, 28]}}, "undoped_seebeck_coefficient_microvolt_per_K": {"600 K": -389, "900 K": -242}, "undoped_seebeck_coefficient_with_scattering_by_density_of_states_microvolt_per_K": {"600 K": -772, "900 K": -509}, "undoped_seebeck_coefficient_by_axis_microvolt_per_K": {"a": {"600 K": -374, "900 K": -228}, "c": {"600 K": -406, "900 K": -258}}, "undoped_conductivity_over_relaxation_time_1e18_per_ohm_m_s": {"600 K": 0.0012, "900 K": 0.046}, "undoped_conductivity_over_relaxation_time_by_axis_1e18_per_ohm_m_s": {"a": {"600 K": 0.00097, "900 K": 0.037}, "c": {"600 K": 0.0017, "900 K": 0.065}}, "undoped_carriers_of_each_sign_per_cm3": {"600 K": 1.2e+16, "900 K": 4.9e+17}, "fermi_level_below_the_valence_band_top_eV": {"300 K": [-0.14, -0.08, -0.02, 0.06], "600 K": [-0.35, -0.23, -0.11, 0.03], "900 K": [-0.56, -0.39, -0.21, -0.02]}, "conductivity_mass_in_electron_masses": {"300 K": [1.3, 1.3, 1.3, 1.3], "600 K": [1.3, 1.3, 1.3, 1.3], "900 K": [1.4, 1.4, 1.4, 1.4]}, "seebeck_mass_in_electron_masses": {"300 K": [6.4, 6.4, 6.4, 6.3], "600 K": [5.6, 5.6, 5.6, 5.4], "900 K": [4.9, 4.9, 4.9, 4.8]}, "highest_power_factor_over_relaxation_time_1e10_W_per_m_K2_s": {"300 K": 51, "600 K": 96, "900 K": 130}, "doping_at_that_power_factor_per_cm3": {"300 K": 1e+21, "600 K": 1e+21, "900 K": 1e+21}, "seebeck_coefficient_at_that_power_factor_microvolt_per_K": {"300 K": 153, "600 K": 213, "900 K": 247}, "gap_of_these_bands_eV": 0.95}, "ground_state": {"method": "r²SCAN", "program": "dft", "energy_above_hull_meV_per_atom": 0, "magnetic_order": "none"}, "notes_on_the_results": {"notes": ["The undoped crystal's own electrons and holes change the coefficient by 10 μV/K or more up to 10¹⁹ per cm³ at 900 K, and the second set's often at heavier doping and lower temperature too. Those values hang on the gap, and on giving electrons and holes the same relaxation time. r²SCAN usually makes a gap too narrow. HSE06 gives these bands a gap of 1.96 eV.", "The bands have a gap of 0.95 eV, against a gap of 0.91 eV without spin–orbit coupling.", "Within 0.3 eV of their top, the valence bands have maxima at Γ (one valley), at the zone-boundary point k = (0, 0.5, 1) (3 valleys, 0.01 eV lower) and at Γ (one valley, 0.06 eV lower). Here k is in the reciprocal axes of the conventional cell. Valleys with a barrier of under 15 meV between them count as one.", "The undoped values hang on the gap, and the coefficient above all on the assumption that electrons and holes have the same relaxation time. At 600 K they hold only for a perfect crystal, since a real one's defects can outnumber so few carriers. At 600 K the coefficient can be tens of μV/K off, since the sums count no state over 18 kT from the Fermi level. At 300 K the gap is too wide for the sums to give them.", "The highest power factor is sought among the dopings of 10¹⁷ to 10²¹ per cm³ that give the coefficient the carriers' own sign, and leave the Fermi level within 0.5 eV of the gap. At 300, 600 and 900 K it is still rising at one of those limits."]}, "run_times": {"this_property": ["r²SCAN+SOC single point with band energies, 2 runs (4 atoms, 338 k-points): 13 s (bands at 38 k-points) and 14 s (bands at 66 k-points) on 4 vCPUs (AMD EPYC).", "r²SCAN+SOC single point with band energies (4 atoms, 338 k-points, bands at 197 k-points): 7 s on 16 vCPUs (AMD EPYC).", "BoltzTraP2, band interpolation and Boltzmann transport (4 atoms, 5 bands, 269 irreducible k-points): 6 s on 4 vCPUs (AMD EPYC).", "BoltzTraP2, band interpolation and search for valleys (4 atoms, 5 bands, 269 irreducible k-points): 5 s on 4 vCPUs (AMD EPYC).", "Together these used 4.4 vCPU-minutes."]}}